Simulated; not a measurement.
{"formula": "BaSrAgSb", "space_group": "F-43m", "property": "band gap under pressure", "method": {"name": "r²SCAN+rVV10, from cells of slightly less and more volume with the shape and atoms relaxed, at 0 K", "program": "dft", "known_error": "In our tests of r²SCAN on nine mostly stiff crystals without moments, the gap's dE/d ln V was on average 1.0 eV from the measured one and its dE/dP 7 meV per GPa, though a soft crystal's error per GPa can be many times that."}, "notes": ["The slopes leave out spin–orbit coupling, which can change them."], "caution": "Some of these results are doubtful; see the notes after them.", "values": {"gap_slope_with_pressure_meV_per_GPa": -26.5, "gap_slope_with_log_volume_eV": 0.94, "least_direct_gap_slope_with_log_volume_eV": 1.17, "hydrostatic_bulk_modulus_GPa": 35.4}, "structure": {"cell": {"a": 8.082}, "sites": [["Ba", "4a", 0, 0, 0], ["Sr", "4b", 0.5, 0.5, 0.5], ["Ag", "4c", 0.25, 0.25, 0.25], ["Sb", "4d", 0.75, 0.75, 0.75]], "relaxed_in": "r²SCAN+rVV10", "starting_structure": "a calculated one from the Alexandria database"}, "ground_state": {"method": "r²SCAN+rVV10", "program": "dft", "energy_above_hull_meV_per_atom": 82, "band_gap_eV": 0.34, "band_gap_with_spin_orbit_eV": 0.34, "magnetic_order": "none"}, "notes_on_the_results": {"notes": ["With 1% less and more volume (steps of 0.01 in ln V), and the shape and atoms relaxed, the pressure changes by +0.36 and −0.35 GPa, which is a bulk modulus of 35.4 GPa.", "The r²SCAN+rVV10 gap changes by −9 meV when squeezed and by +9 meV when stretched, so dE/d ln V is 0.94 eV and dE/dP is −26.5 meV per GPa.", "The least direct gap changes by −12 meV when squeezed and by +12 meV when stretched, so its dE/d ln V is 1.17 eV and its dE/dP is −33.1 meV per GPa.", "A slope of under 1 eV in the volume is within the method's error, so even its sign is unsure.", "The remaining notes are on the crystal's structure and ground state.", "In r²SCAN+rVV10, a gap as narrow as this crystal's is often half the real one, or less."]}, "run_times": {"this_property": ["r²SCAN+rVV10 relaxation in a fixed cell, 3 runs (4 atoms, 7×7×7 k-mesh, 1 step): 7 s each on 4 vCPUs (Intel Xeon), summing to 21 s.", "r²SCAN+rVV10 single point with band energies, 3 runs (4 atoms, 6×6×6 k-mesh, bands at 27 k-points): 11 to 13 s each on 4 vCPUs (Intel Xeon), summing to 35 s.", "Together these used 3.7 vCPU-minutes."]}}